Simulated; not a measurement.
{"formula": "Ti5Si2C3", "space_group": "R-3m", "property": "surface energy and work function", "of": {"face": "(0 0 0 1)", "terminations": ["Ti, with C at 1.16 Å beneath it as cut", "Si, with Ti at 2.02 Å and C at 3.14 Å beneath it as cut"]}, "method": {"name": "r²SCAN on a slab", "program": "dft", "known_error": "In our r²SCAN tests, work functions were 0.2 eV too low on average and up to 0.7 (37 faces of 16 crystals), and five elements' mean surface energies within 21% of measurement; compounds' are untested."}, "notes": ["The surface stress is rough: in our test on one face of a metal, it went from 0.8 to 1.9 N/m with the mesh and the thickness.", "The cut breaks 37.0 Ti–Si (2.69 Å) bonds per nm², for the two new faces together.", "The slab's two sides differ, so its energy and stress are their means, and any pair of numbers is in the order of the terminations.", "The slab is bare and stoichiometric. A learned potential (PET-OMat) chose its cut and starting positions, from which r²SCAN relaxed it, with its middle held. A reconstruction may have been missed, and no other thickness was tried."], "structure": {"cell": {"a": 3.06, "c": 45.691}, "sites": [["Ti", "3a", 0, 0, 0], ["Ti", "6c", 0, 0, 0.1921], ["Ti", "6c", 0, 0, 0.2809], ["Si", "6c", 0, 0, 0.0967], ["C", "3b", 0, 0, 0.5], ["C", "6c", 0, 0, 0.3614]], "relaxed_in": "r²SCAN", "starting_structure": "a calculated one, made by putting other elements into a structure from the Materials Project or the Crystallography Open Database and relaxing it with the learned potential PET-OMat", "slab": {"atoms": 20, "thickness_A": 15.2, "surface_cell": {"a": 3.06, "b": 5.3, "gamma": 90.0}}}, "values": {"mean_surface_energy_J_per_m2": 2.81, "work_function_eV": [4.69, 5.06], "mean_tensile_surface_stress_averaged_over_directions_N_per_m": 0.4, "outer_atoms_move_out_from_slab_middle_A": [{"Ti": -0.02}, {"Si": 0.08}]}, "ground_state": {"method": "r²SCAN", "program": "dft", "energy_above_hull_meV_per_atom": 13, "magnetic_order": "none"}, "notes_on_the_results": {"notes": ["Relaxing doubles the face's cell.", "Another cut of this face gives 2.81 J/m², as the mean of its two sides."]}, "run_times": {"this_property": ["The learned potential PET-OMat, first guess at the structure, which DFT may not use (10 atoms): 8 s on 4 vCPUs (Intel Xeon).", "The learned potential PET-OMat, screening and relaxations of candidate slabs, 3 runs (at most 112 atoms): from 47 s (1 face) to 5.9 min (14 faces) on 16 vCPUs (AMD EPYC), summing to 8.3 min.", "r²SCAN relaxation in a fixed cell, 2 runs (40 atoms, 36 k-points, cell with vacuum): 34 s (6 steps) and 80 s (5 steps) on 16 vCPUs (AMD EPYC).", "r²SCAN single point, 4 runs: from 23 s (10 atoms, 1,800 k-points) to 95 s (40 atoms, 72 k-points, cell with vacuum) on 16 vCPUs (AMD EPYC), summing to 3.2 min.", "r²SCAN relaxation in a fixed cell (20 atoms, 84 k-points, cell with vacuum, 5 steps): 60 s on 4 vCPUs (AMD EPYC 9R45).", "r²SCAN relaxation in a fixed cell (20 atoms, 84 k-points, cell with vacuum, 5 steps): 20 s on 16 vCPUs (AMD EPYC).", "r²SCAN single point, 2 runs (20 atoms): 79 s (198 k-points, cell with vacuum) and 2.6 min (990 k-points) on 4 vCPUs.", "r²SCAN single point (20 atoms, 198 k-points, cell with vacuum): 32 s on 16 vCPUs (AMD EPYC).", "Together these used 4.1 vCPU-hours.", "These runs were for 4 cuts of its faces together."]}}